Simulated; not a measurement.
{"series": "the reactions of one bond (at Si153–O213, one of the stack's own Si–O bonds) in a stack of SiO₂ on 4H-SiC(11-20), by the reagent", "what_changes": "the reagent", "about": "These values are gathered from the members' own records, and the series may have further members that aren't given here. A pair of members is compared in the methods that have both. The methods disagree on it if two put it in opposite orders, each by more than any stated margin, and it's otherwise too close to tell if one is within that margin. Signs are counted likewise. A percentage is null where the mean size is within the margin. Agreement between methods doesn't show that they're right.", "quantities": [{"quantity": "the barrier from the start, in eV", "methods_and_checks": ["Plane-wave PAW DFT, with waves that fade out about a cutoff of 510 eV and end at 561, the one k-point (¼, ¼, ¼) and 0.01 eV of Gaussian smearing. A learned potential proposed each route, and r²SCAN and HSE06 each relaxed its ends and its elastic band, unless a member's note says otherwise. The other hybrids are single points on HSE06's path, and the other functionals on r²SCAN's. Each member has its own lowest route, so the partner atoms can differ, as well as what the series changes. A route has a start and an end. Each is this route's own local minimum, with the reactants or the products side by side, and their lowest form can lie well under it. Against 10 measured activation energies of H₂'s reaction with dangling bonds and of the H's loss, with zero-point terms, HSE06 was 0.35 eV off on average (16% of their size). That missed our marks, but beat predicting no change between like cases. The others' mean misses were: HISS 0.36 eV (17%), r²SCAN 0.39 eV (18%). At the Si and Ge of a channel, its barriers counted from H₂ in the gas were on average 0.33 eV too low (21%), and its energies to free an H atom 0.48 eV too high (18%). Some of the measured barriers count from H₂ dissolved in the oxide, which could move that first error by 0.1 eV (6%) either way. Those are all in Si, SiGe, SiC or SiO₂, and no other material's, passivant's or step's energy was checked."], "members": [{"member": "H₂", "note": "The step is Si–O + H₂ → Si–H + H–O.", "HSE06": 3.12, "HISS": 3.29, "r²SCAN": 3.24, "r²SCAN+rVV10": 3.24, "RPBE": 3.1}, {"member": "H₂O", "note": "The step is Si–O + H₂O → Si–OH + H–O. In HSE06 and r²SCAN an atom over 5 Å away moves by over 0.4 Å between the ends, so the energies may include a change in the stack itself. In r²SCAN another route's end, with the products placed otherwise, lies 0.13 eV under this one's, so the barrier from there is that much higher.", "HSE06": 3.38, "HISS": 3.47, "r²SCAN": 3.48, "r²SCAN+rVV10": 3.47, "RPBE": 3.55}], "agreement": {"margin": 0.05, "all methods": {"on_each_member's_sign": {"agree": 2, "disagree": 0}, "on_each_pair's_order": {"agree": 1, "disagree": 0}}, "HISS against HSE06": {"on_each_member's_sign": {"agree": 2, "disagree": 0}, "on_each_pair's_order": {"agree": 1, "disagree": 0}, "mean_difference": 0.13, "mean_absolute_difference_as_percent_of_the_mean_size": 4.0, "mean_absolute_difference_in_changes_between_members_as_percent_of_their_mean_size": 30.8}, "r²SCAN against HSE06": {"on_each_member's_sign": {"agree": 2, "disagree": 0}, "on_each_pair's_order": {"agree": 1, "disagree": 0}, "mean_difference": 0.11, "mean_absolute_difference_as_percent_of_the_mean_size": 3.4, "mean_absolute_difference_in_changes_between_members_as_percent_of_their_mean_size": 7.7}, "r²SCAN+rVV10 against HSE06": {"on_each_member's_sign": {"agree": 2, "disagree": 0}, "on_each_pair's_order": {"agree": 1, "disagree": 0}, "mean_difference": 0.105, "mean_absolute_difference_as_percent_of_the_mean_size": 3.2, "mean_absolute_difference_in_changes_between_members_as_percent_of_their_mean_size": 11.5}, "RPBE against HSE06": {"on_each_member's_sign": {"agree": 2, "disagree": 0}, "on_each_pair's_order": {"agree": 1, "disagree": 0}, "mean_difference": 0.075, "mean_absolute_difference_as_percent_of_the_mean_size": 2.9, "mean_absolute_difference_in_changes_between_members_as_percent_of_their_mean_size": 73.1}}}, {"quantity": "the reverse barrier, in eV", "methods_and_checks": ["Plane-wave PAW DFT, with waves that fade out about a cutoff of 510 eV and end at 561, the one k-point (¼, ¼, ¼) and 0.01 eV of Gaussian smearing. A learned potential proposed each route, and r²SCAN and HSE06 each relaxed its ends and its elastic band, unless a member's note says otherwise. The other hybrids are single points on HSE06's path, and the other functionals on r²SCAN's. Each member has its own lowest route, so the partner atoms can differ, as well as what the series changes. A route has a start and an end. Each is this route's own local minimum, with the reactants or the products side by side, and their lowest form can lie well under it. Against 10 measured activation energies of H₂'s reaction with dangling bonds and of the H's loss, with zero-point terms, HSE06 was 0.35 eV off on average (16% of their size). That missed our marks, but beat predicting no change between like cases. The others' mean misses were: HISS 0.36 eV (17%), r²SCAN 0.39 eV (18%). At the Si and Ge of a channel, its barriers counted from H₂ in the gas were on average 0.33 eV too low (21%), and its energies to free an H atom 0.48 eV too high (18%). Some of the measured barriers count from H₂ dissolved in the oxide, which could move that first error by 0.1 eV (6%) either way. Those are all in Si, SiGe, SiC or SiO₂, and no other material's, passivant's or step's energy was checked."], "members": [{"member": "H₂", "note": "The step is Si–O + H₂ → Si–H + H–O.", "HSE06": 1.44, "HISS": 1.56, "r²SCAN": 1.45, "r²SCAN+rVV10": 1.43, "RPBE": 1.31}, {"member": "H₂O", "note": "The step is Si–O + H₂O → Si–OH + H–O. In HSE06 and r²SCAN an atom over 5 Å away moves by over 0.4 Å between the ends, so the energies may include a change in the stack itself. In r²SCAN another route's end, with the products placed otherwise, lies 0.13 eV under this one's, so the barrier from there is that much higher.", "HSE06": 1.38, "HISS": 1.4, "r²SCAN": 1.45, "r²SCAN+rVV10": 1.45, "RPBE": 1.47}], "agreement": {"margin": 0.05, "all methods": {"on_each_member's_sign": {"agree": 2, "disagree": 0}, "on_each_pair's_order": {"agree": 0, "disagree": 1}}, "HISS against HSE06": {"on_each_member's_sign": {"agree": 2, "disagree": 0}, "on_each_pair's_order": {"agree": 1, "disagree": 0}, "mean_difference": 0.07, "mean_absolute_difference_as_percent_of_the_mean_size": 5.0, "mean_absolute_difference_in_changes_between_members_as_percent_of_their_mean_size": 166.7}, "r²SCAN against HSE06": {"on_each_member's_sign": {"agree": 2, "disagree": 0}, "on_each_pair's_order": {"agree": 0, "disagree": 0, "too_close_to_tell": 1}, "mean_difference": 0.04, "mean_absolute_difference_as_percent_of_the_mean_size": 2.8, "mean_absolute_difference_in_changes_between_members_as_percent_of_their_mean_size": 100.0}, "r²SCAN+rVV10 against HSE06": {"on_each_member's_sign": {"agree": 2, "disagree": 0}, "on_each_pair's_order": {"agree": 0, "disagree": 0, "too_close_to_tell": 1}, "mean_difference": 0.03, "mean_absolute_difference_as_percent_of_the_mean_size": 2.8, "mean_absolute_difference_in_changes_between_members_as_percent_of_their_mean_size": 133.3}, "RPBE against HSE06": {"on_each_member's_sign": {"agree": 2, "disagree": 0}, "on_each_pair's_order": {"agree": 0, "disagree": 1}, "mean_difference": -0.02, "mean_absolute_difference_as_percent_of_the_mean_size": 7.8, "mean_absolute_difference_in_changes_between_members_as_percent_of_their_mean_size": 366.7}}}, {"quantity": "the reaction energy, in eV", "methods_and_checks": ["Plane-wave PAW DFT, with waves that fade out about a cutoff of 510 eV and end at 561, the one k-point (¼, ¼, ¼) and 0.01 eV of Gaussian smearing. A learned potential proposed each route, and r²SCAN and HSE06 each relaxed its ends and its elastic band, unless a member's note says otherwise. The other hybrids are single points on HSE06's path, and the other functionals on r²SCAN's. Each member has its own lowest route, so the partner atoms can differ, as well as what the series changes. A route has a start and an end. Each is this route's own local minimum, with the reactants or the products side by side, and their lowest form can lie well under it. Against 10 measured activation energies of H₂'s reaction with dangling bonds and of the H's loss, with zero-point terms, HSE06 was 0.35 eV off on average (16% of their size). That missed our marks, but beat predicting no change between like cases. The others' mean misses were: HISS 0.36 eV (17%), r²SCAN 0.39 eV (18%). At the Si and Ge of a channel, its barriers counted from H₂ in the gas were on average 0.33 eV too low (21%), and its energies to free an H atom 0.48 eV too high (18%). Some of the measured barriers count from H₂ dissolved in the oxide, which could move that first error by 0.1 eV (6%) either way. Those are all in Si, SiGe, SiC or SiO₂, and no other material's, passivant's or step's energy was checked."], "members": [{"member": "H₂", "note": "The step is Si–O + H₂ → Si–H + H–O.", "HSE06": 1.68, "HISS": 1.73, "r²SCAN": 1.8, "r²SCAN+rVV10": 1.81, "RPBE": 1.79}, {"member": "H₂O", "note": "The step is Si–O + H₂O → Si–OH + H–O. In HSE06 and r²SCAN an atom over 5 Å away moves by over 0.4 Å between the ends, so the energies may include a change in the stack itself. In r²SCAN another route's end, with the products placed otherwise, lies 0.13 eV under this one's, so the barrier from there is that much higher.", "HSE06": 2.0, "HISS": 2.06, "r²SCAN": 2.02, "r²SCAN+rVV10": 2.01, "RPBE": 2.08}], "agreement": {"margin": 0.05, "all methods": {"on_each_member's_sign": {"agree": 2, "disagree": 0}, "on_each_pair's_order": {"agree": 1, "disagree": 0}}, "HISS against HSE06": {"on_each_member's_sign": {"agree": 2, "disagree": 0}, "on_each_pair's_order": {"agree": 1, "disagree": 0}, "mean_difference": 0.055, "mean_absolute_difference_as_percent_of_the_mean_size": 3.0, "mean_absolute_difference_in_changes_between_members_as_percent_of_their_mean_size": 3.1}, "r²SCAN against HSE06": {"on_each_member's_sign": {"agree": 2, "disagree": 0}, "on_each_pair's_order": {"agree": 1, "disagree": 0}, "mean_difference": 0.07, "mean_absolute_difference_as_percent_of_the_mean_size": 3.8, "mean_absolute_difference_in_changes_between_members_as_percent_of_their_mean_size": 31.3}, "r²SCAN+rVV10 against HSE06": {"on_each_member's_sign": {"agree": 2, "disagree": 0}, "on_each_pair's_order": {"agree": 1, "disagree": 0}, "mean_difference": 0.07, "mean_absolute_difference_as_percent_of_the_mean_size": 3.8, "mean_absolute_difference_in_changes_between_members_as_percent_of_their_mean_size": 37.5}, "RPBE against HSE06": {"on_each_member's_sign": {"agree": 2, "disagree": 0}, "on_each_pair's_order": {"agree": 1, "disagree": 0}, "mean_difference": 0.095, "mean_absolute_difference_as_percent_of_the_mean_size": 5.2, "mean_absolute_difference_in_changes_between_members_as_percent_of_their_mean_size": 9.4}}}, {"quantity": "the top's height over the separated reactants, with the site neutral, any molecule in the gas and any carrier at the band edge of 4H-SiC, in eV", "methods_and_checks": ["Plane-wave PAW DFT, with waves that fade out about a cutoff of 510 eV and end at 561, the one k-point (¼, ¼, ¼) and 0.01 eV of Gaussian smearing. A learned potential proposed each route, and r²SCAN and HSE06 each relaxed its ends and its elastic band, unless a member's note says otherwise. The other hybrids are single points on HSE06's path, and the other functionals on r²SCAN's. Each member has its own lowest route, so the partner atoms can differ, as well as what the series changes. A route has a start and an end. Each is this route's own local minimum, with the reactants or the products side by side, and their lowest form can lie well under it. Against 10 measured activation energies of H₂'s reaction with dangling bonds and of the H's loss, with zero-point terms, HSE06 was 0.35 eV off on average (16% of their size). That missed our marks, but beat predicting no change between like cases. The others' mean misses were: HISS 0.36 eV (17%), r²SCAN 0.39 eV (18%). At the Si and Ge of a channel, its barriers counted from H₂ in the gas were on average 0.33 eV too low (21%), and its energies to free an H atom 0.48 eV too high (18%). Some of the measured barriers count from H₂ dissolved in the oxide, which could move that first error by 0.1 eV (6%) either way. Those are all in Si, SiGe, SiC or SiO₂, and no other material's, passivant's or step's energy was checked."], "members": [{"member": "H₂", "note": "The step is Si–O + H₂ → Si–H + H–O.", "HSE06": 3.22, "HISS": 3.35, "r²SCAN": 3.26, "r²SCAN+rVV10": 3.15, "RPBE": 3.42}, {"member": "H₂O", "note": "The step is Si–O + H₂O → Si–OH + H–O. In HSE06 and r²SCAN an atom over 5 Å away moves by over 0.4 Å between the ends, so the energies may include a change in the stack itself. In r²SCAN another route's end, with the products placed otherwise, lies 0.13 eV under this one's, so the barrier from there is that much higher.", "HSE06": 3.32, "HISS": 3.33, "r²SCAN": 3.15, "r²SCAN+rVV10": 2.91, "RPBE": 3.91}], "agreement": {"margin": 0.05, "all methods": {"on_each_member's_sign": {"agree": 2, "disagree": 0}, "on_each_pair's_order": {"agree": 0, "disagree": 1}}, "HISS against HSE06": {"on_each_member's_sign": {"agree": 2, "disagree": 0}, "on_each_pair's_order": {"agree": 0, "disagree": 0, "too_close_to_tell": 1}, "mean_difference": 0.07, "mean_absolute_difference_as_percent_of_the_mean_size": 2.1, "mean_absolute_difference_in_changes_between_members_as_percent_of_their_mean_size": 120.0}, "r²SCAN against HSE06": {"on_each_member's_sign": {"agree": 2, "disagree": 0}, "on_each_pair's_order": {"agree": 0, "disagree": 1}, "mean_difference": -0.065, "mean_absolute_difference_as_percent_of_the_mean_size": 3.2, "mean_absolute_difference_in_changes_between_members_as_percent_of_their_mean_size": 210.0}, "r²SCAN+rVV10 against HSE06": {"on_each_member's_sign": {"agree": 2, "disagree": 0}, "on_each_pair's_order": {"agree": 0, "disagree": 1}, "mean_difference": -0.24, "mean_absolute_difference_as_percent_of_the_mean_size": 7.3, "mean_absolute_difference_in_changes_between_members_as_percent_of_their_mean_size": 340.0}, "RPBE against HSE06": {"on_each_member's_sign": {"agree": 2, "disagree": 0}, "on_each_pair's_order": {"agree": 1, "disagree": 0}, "mean_difference": 0.395, "mean_absolute_difference_as_percent_of_the_mean_size": 12.1, "mean_absolute_difference_in_changes_between_members_as_percent_of_their_mean_size": 390.0}}}]}